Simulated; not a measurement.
{"formula": "GeSi3", "space_group": "P-4m2", "property": "a dopant's or impurity's charge states, levels and formation energy", "of": {"defect": "K on Ge's site"}, "series": ["Guests on Ge's site in GeSi3 (P-4m2)", "K on Ge's site in different crystals"], "results": {"r²SCAN": {"method": {"name": "r²SCAN supercell at one k-point, searched from several starting structures in PBEsol, corrected for its size, and set against HSE06's band edges, with the energies of the states that are stable or nearly so from a larger supercell of 96 atoms at four k-points", "program": "VASP 6.6.1 for the supercells and the alignment of the band edges, and our DFT code for the host's permittivities, gap in HSE06 and competing phases, with our own scripts for the search, the relaxations and the size correction", "known_error": "As it's run here, against 16 measured levels of s and p elements on a site (12 in Si or Ge), this method was 0.09 eV off on average, or 7% of the gap (34% at worst), where guessing mid-gap is 31% off. That passed our mark. It gave no value for 2 more. For impurities of all sorts it missed our pass mark in Ge, since it lacked over a fifth of the levels and it often mistook the change from one guest to another: 29 levels were 24% of the gap off on average, and mostly too high. The tests of the method as it's run here weren't blind: the calculation, and our rules for which values count, were refined after results on those cases had been seen, though nothing was fitted to them. Formation energies were checked only for 8 interstitial 3d metals in Si, and were 0.43 eV (16%) from measured ones on average, and mostly too low.", "formation_energies": "They are VASP's, all lowered by 0.01 eV, which is our DFT code's difference from it on single points at a charge of 0, each with its own elements. That is because VASP's PAW files here are lighter."}, "values": {"host_band_gap_in_HSE06_eV": 0.92, "stable_charges": [0, -1], "further_charges_may_be_stable": true, "transition_levels": [{"charges": "0/-1", "above_valence_band_eV": 0.64, "below_conduction_band_eV": 0.28}], "formation_energy_with_fermi_level_at_valence_band_top_eV": {"0": 5.18, "-1": 5.82, "-2": 6.89, "-3": 8.28}, "formation_energy_with_fermi_level_in_mid_gap_eV": 5.18, "growth_for_these_energies": {"favours_the_defect": "most", "chemical_potentials_from_elements_at_0_K_eV": {"K": -0.58, "Ge": 0.0}, "in_equilibrium_with": ["the phases into which the crystal would decompose, in its place", "elemental Ge", "solid KGe from the Materials Project"]}, "unpaired_electrons": {"0": 1, "-1": null}}, "bader_charges": {"method": "Bader's partition of r²SCAN's density in our DFT code, on VASP's structures and spins, in units of e. They are usually much smaller than formal charges.", "doubt": "For this defect, or for many in silicon, our DFT code warned of the partition, or left some electrons in basins without a nucleus. So all these charges may be far off.", "by_the_cell's_charge": {"+1": {"guest": 0.73, "atom_that_it_replaces": -0.37, "nearest_neighbours": [{"element": "Si", "count": 10, "mean_charge": -0.02, "in_the_perfect_crystal": 0.12}]}, "0": {"guest": 0.7, "atom_that_it_replaces": -0.37, "nearest_neighbours": [{"element": "Ge", "count": 2, "mean_charge": -0.46, "in_the_perfect_crystal": -0.37}, {"element": "Si", "count": 6, "mean_charge": -0.09, "in_the_perfect_crystal": 0.12}]}, "−1": {"guest": 0.72, "atom_that_it_replaces": -0.37, "nearest_neighbours": [{"element": "Si", "count": 10, "mean_charge": -0.04, "in_the_perfect_crystal": 0.12}]}}}, "second_code": {"method": "Our DFT code repeated the stable states in r²SCAN as single points on VASP's structures and spins, with its own PAW files and its own energies of the elements. It then searched each for a lower electronic state, with the spin free and the atoms held. The structures, the band edges, any change in a larger supercell and any hydrogen-like estimate are taken from the first calculation, so those aren't checked.", "levels_above_valence_band": {"(0/−1)": {"VASP_eV": 0.64, "dft_eV": 0.64, "difference_as_percent_of_the_gap": -0.2}}, "formation_energy_from_the_elements_in_mid_gap": {"VASP_eV": 4.62, "dft_eV": 4.6, "difference_as_percent": -0.3}, "search_by_charge": {"+1": "It found no state more than 0.05 eV lower.", "0": "It found no state more than 0.05 eV lower.", "−1": "It found no state more than 0.05 eV lower."}}}, "HSE06": {"method": {"name": "HSE06 supercell at one k-point, with the atoms relaxed from where r²SCAN left them after a search in PBEsol, and corrected for its size, with r²SCAN's changes of energy in a larger supercell of 96 atoms at four k-points", "program": "Our DFT code, after the semilocal runs in VASP 6.6.1, with our own scripts for the search, the relaxations and the size correction", "known_error": "As it's run here, against 18 measured levels of s and p elements on a site (13 in Si or Ge), this method was 0.08 eV off on average, or 9% of the gap (36% at worst), and mostly too high, where guessing mid-gap is 32% off. That passed our mark. For impurities of all sorts it missed our pass mark in Ge, since it lacked over a fifth of the levels and it often mistook the change from one guest to another: 30 levels were 24% of the gap off on average, and mostly too high. The tests of the method as it's run here weren't blind: the calculation, and our rules for which values count, were refined after results on those cases had been seen, though nothing was fitted to them."}, "values": {"host_band_gap_eV": 0.91, "stable_charges": [1, 0, -1], "transition_levels": [{"charges": "+1/0", "above_valence_band_eV": 0.39, "below_conduction_band_eV": 0.52}, {"charges": "0/-1", "above_valence_band_eV": 0.57, "below_conduction_band_eV": 0.34}]}}, "DD-RSH-CAM": {"method": {"name": "DD-RSH-CAM supercell at one k-point, with the atoms relaxed from where r²SCAN left them after a search in PBEsol, and corrected for its size, with r²SCAN's changes of energy in a larger supercell of 96 atoms at four k-points", "program": "Our DFT code, after the semilocal runs in VASP 6.6.1, with our own scripts for the search, the relaxations and the size correction", "known_error": "As it's run here, against 16 measured levels of s and p elements on a site (13 in Si or Ge), this method was 0.10 eV off on average, or 10% of the gap (42% at worst), and mostly too high, where guessing mid-gap is 31% off. That passed our mark. It gave no value for 2 more. For impurities of all sorts it missed our pass mark in Ge, since it lacked over a fifth of the levels and it often mistook the change from one guest to another: 30 levels were 23% of the gap off on average, and mostly too high. The tests of the method as it's run here weren't blind: the calculation, and our rules for which values count, were refined after results on those cases had been seen, though nothing was fitted to them."}, "values": {"host_band_gap_eV": 0.86, "stable_charges": [1, 0, -1], "transition_levels": [{"charges": "+1/0", "above_valence_band_eV": 0.45, "below_conduction_band_eV": 0.42}, {"charges": "0/-1", "above_valence_band_eV": 0.51, "below_conduction_band_eV": 0.36}], "capture_of_a_carrier": {"check_of_the_relaxation_energy": {"method": "r²SCAN in VASP, on its own structures, corrected for each cell's size", "in_the_first_supercell_at_one_k_point_eV": 0.2, "in_96_atoms_with_four_k_points_eV": 0.13, "note": "If the defect's level is nearly degenerate, those four can hide a real Jahn–Teller distortion, and that cell's value may itself be too low."}, "doubt": "In r²SCAN a larger supercell with four k-points makes the relaxation energy 35% lower. If the defect's level is nearly degenerate, those four can hide a real Jahn–Teller distortion, and that cell's value may itself be too low. Neither cell's value is known to be right. This capture's own is the first cell's, so it and the distance, Huang–Rhys factor, barrier and emission that go with it can't be trusted. The zero-phonon line doesn't depend on it.", "charge_before": 0, "captures": "hole", "zero_phonon_line_eV": 0.45, "relaxation_energy_eV": 0.3, "mean_phonon_energy_meV": null, "huang_rhys_factor": null, "classical_barrier_to_nonradiative_capture_eV": null, "emission_peak_if_radiative_eV": null, "emission_width_at_300_K_eV": null}}}}, "agreement": "The functionals r²SCAN, HSE06 and DD-RSH-CAM agree that this defect can turn negative (an acceptor level), but not on whether it can also turn positive (a donor level): in r²SCAN it is stable at a charge of 0 and −1; in HSE06 and DD-RSH-CAM at +1, 0 and −1. A level counts here however deep it is, and needn't dope the crystal. In r²SCAN a state at a disputed charge isn't counted, so that difference may not be real. Further charges may be stable in r²SCAN. Of the levels that can be compared, (0/−1) differs most: r²SCAN, HSE06 and DD-RSH-CAM put it 70%, 63% and 59% of the way up their gaps, and differ by 11% of the gap. These results aren't independent: the hybrids start from r²SCAN's structures and spins, or from each other's, and try no other charge, and r²SCAN takes HSE06's band edges.", "formation_energy_from_the_elements_in_mid_gap": {"about": "The guest comes from its element at 0 K, and any atom that it replaces returns to its own, so no compound limits their chemical potentials. The Fermi level is in the middle of HSE06's gap, and each method has its own lowest charge there. The elements have r²SCAN's structures and magnetic orders in each method, but for weak moments and moves worth under 0.05 eV, and any change that r²SCAN found in a larger supercell is added in each. Unless it's noted otherwise, the r²SCAN and rev-vdW-DF2 values are VASP's, shifted by our DFT code's difference from it on single points in r²SCAN. The HSE06 value comes from the same code and supercells as its levels, with no dispersion forces. The rev-vdW-DF2 value comes from single points in VASP on r²SCAN's structures and spins, at each charge within 0.5 eV of the lowest in r²SCAN. HSE06's and rev-vdW-DF2's formation energies haven't been checked against measurements. The charge in mid-gap is 0 in r²SCAN, 0 in HSE06, +1 in rev-vdW-DF2.", "r²SCAN": {"program": "VASP, shifted towards our DFT code", "charge": 0, "energy_eV": 4.6}, "HSE06": {"program": "our DFT code", "charge": 0, "energy_eV": 4.96, "by_charge_with_fermi_level_at_valence_band_top_eV": {"+1": 4.56, "0": 4.96, "−1": 5.53}}, "rev-vdW-DF2": {"program": "VASP, shifted towards our DFT code", "charge": 1, "energy_eV": 4.09}, "agreement": {"on_the_sign": "they agree", "spread_eV": 0.87, "spread_as_percent_of_the_mean_size": 19}}, "explaining_quantities": {"about": "These are for the first supercell, and the charges that came out stable, except those whose energy is only an estimate. Each functional relaxes from the last one's structure, and stops once it's predicted to gain under 8 meV more (16 in r²SCAN, after its first step), so distances may be a few hundredths of an Å off its own minimum, or still the last one's. One k-point can split bonds that should be equal, by as much as 6% for a soft centre in a narrow gap, and so a splitting of that size doesn't show a real distortion. A guest's move off its site may be false too. Orbitals are Kohn–Sham ones at the supercell's one k-point, which misses the band edges, and count from that functional's own valence-band top with no correction for the cell's charge, so they aren't transition levels. The nearest atoms needn't all be bonded.", "host_band_edges_on_r²SCAN's_structure_with_the_mean_potentials_aligned": {"r²SCAN": {"valence_band_top_eV": 0.0, "conduction_band_bottom_eV": 0.57}, "HSE06": {"valence_band_top_eV": -0.23, "conduction_band_bottom_eV": 0.69}}, "host_static_permittivity_in_r²SCAN_principal_values": [12.4, 12.4, 12.4], "r²SCAN": {"moments_and_shares": "within VASP's atomic spheres", "nearest_atoms_of_the_replaced_atom_Å": {"Si": [2.39, 2.39, 2.4, 2.4]}, "by_charge": {"+1": {"is_settled": false, "nearest_atoms_Å": {"Si": [2.95, 2.97, 3.19, 3.2, 3.25, 3.27, 3.32, 3.35, 3.48, 3.52]}, "guest_off_its_site_Å": 1.2, "largest_move_of_a_host_atom_Å": 1.19, "the_cell's_moment_μB": 0, "highest_filled_orbital": {"eV": -0.09, "percent_on_the_guest": 6}, "lowest_empty_orbital": {"eV": 0.45, "percent_on_the_guest": 3}}, "0": {"nearest_atoms_Å": {"Si": [2.92, 2.93, 3.08, 3.11, 3.31, 3.33, 3.57, 3.62], "Ge": [3.26, 3.32]}, "guest_off_its_site_Å": 1.1, "largest_move_of_a_host_atom_Å": 1.03, "the_cell's_moment_μB": 1, "moment_on_the_guest_μB": 0.02, "highest_filled_orbital": {"eV": 0.06, "percent_on_the_guest": 4}, "lowest_empty_orbital": {"eV": 0.56, "percent_on_the_guest": 4}}, "-1": {"is_settled": false, "nearest_atoms_Å": {"Si": [3.05, 3.06, 3.14, 3.15, 3.29, 3.32, 3.33, 3.34, 3.57, 3.6]}, "guest_off_its_site_Å": 1.12, "largest_move_of_a_host_atom_Å": 1.2, "the_cell's_moment_μB": 2, "moment_on_the_guest_μB": 0.03, "highest_filled_orbital": {"eV": 0.25, "percent_on_the_guest": 2}, "lowest_empty_orbital": {"eV": 0.62, "percent_on_the_guest": 2}}}}, "HSE06": {"moments_and_shares": "Hirshfeld's and Voronoi's, in our DFT code", "nearest_atoms_of_the_replaced_atom_Å": {"Si": [2.39, 2.39, 2.4, 2.4]}, "by_charge": {"+1": {"nearest_atoms_Å": {"Si": [2.94, 2.95, 3.2, 3.2, 3.25, 3.26, 3.33, 3.36, 3.48, 3.52]}, "guest_off_its_site_Å": 1.19, "largest_move_of_a_host_atom_Å": 1.18, "the_cell's_moment_μB": 0, "highest_filled_orbital": {"eV": 0.01, "percent_on_the_guest": 3}, "lowest_empty_orbital": {"eV": 0.8, "percent_on_the_guest": 3}}, "0": {"nearest_atoms_Å": {"Si": [2.94, 2.94, 3.06, 3.13, 3.3, 3.34, 3.58, 3.64], "Ge": [3.25, 3.34]}, "guest_off_its_site_Å": 1.1, "largest_move_of_a_host_atom_Å": 1.03, "the_cell's_moment_μB": 1, "moment_on_the_guest_μB": 0.06, "highest_filled_orbital": {"eV": 0.08, "percent_on_the_guest": 4}, "lowest_empty_orbital": {"eV": 0.89, "percent_on_the_guest": 3}}, "-1": {"nearest_atoms_Å": {"Si": [3.03, 3.05, 3.12, 3.13, 3.3, 3.33, 3.34, 3.35, 3.59, 3.61]}, "guest_off_its_site_Å": 1.11, "largest_move_of_a_host_atom_Å": 1.18, "the_cell's_moment_μB": 2, "moment_on_the_guest_μB": 0.07, "highest_filled_orbital": {"eV": 0.3, "percent_on_the_guest": 2}, "lowest_empty_orbital": {"eV": 0.93, "percent_on_the_guest": 2}}}}, "DD-RSH-CAM": {"moments_and_shares": "Hirshfeld's and Voronoi's, in our DFT code", "nearest_atoms_of_the_replaced_atom_Å": {"Si": [2.39, 2.39, 2.4, 2.4]}, "by_charge": {"+1": {"nearest_atoms_Å": {"Si": [2.94, 2.95, 3.19, 3.19, 3.25, 3.26, 3.33, 3.36, 3.48, 3.52]}, "guest_off_its_site_Å": 1.19, "largest_move_of_a_host_atom_Å": 1.18, "the_cell's_moment_μB": 0, "highest_filled_orbital": {"eV": -0.05, "percent_on_the_guest": 3}, "lowest_empty_orbital": {"eV": 0.79, "percent_on_the_guest": 3}}, "0": {"nearest_atoms_Å": {"Si": [2.93, 2.94, 3.05, 3.11, 3.29, 3.33, 3.57, 3.63], "Ge": [3.25, 3.33]}, "guest_off_its_site_Å": 1.11, "largest_move_of_a_host_atom_Å": 1.04, "the_cell's_moment_μB": 1, "moment_on_the_guest_μB": 0.05, "highest_filled_orbital": {"eV": 0.07, "percent_on_the_guest": 4}, "lowest_empty_orbital": {"eV": 0.8, "percent_on_the_guest": 3}}, "-1": {"nearest_atoms_Å": {"Si": [3.04, 3.05, 3.12, 3.13, 3.3, 3.32, 3.34, 3.34, 3.58, 3.6]}, "guest_off_its_site_Å": 1.11, "largest_move_of_a_host_atom_Å": 1.18, "the_cell's_moment_μB": 2, "moment_on_the_guest_μB": 0.07, "highest_filled_orbital": {"eV": 0.27, "percent_on_the_guest": 2}, "lowest_empty_orbital": {"eV": 0.89, "percent_on_the_guest": 2}}}}}, "structure": {"host": {"relaxed_in": "r²SCAN", "relaxed_by": "our DFT code", "cell": {"a": 3.886, "c": 5.493}, "sites": [["Ge", "1a", 0, 0, 0], ["Si", "1c", 0.5, 0.5, 0.5], ["Si", "2g", 0, 0.5, 0.2549]], "starting_structure": "an ordered model of a disordered alloy, made by putting other elements into a structure from the Materials Project or the Crystallography Open Database and relaxing it with the learned potential PET-OMat"}, "defect_in_r²SCAN": {"supercell_vectors_Å": [[-3.886, -7.771, -5.493], [3.886, -7.771, 5.493], [-7.771, 3.886, 5.493]], "the_16_nearest_atoms_from_the_guest_by_charge_Å": {"+1, not settled": [["Si", 0.01, -2.85, 0.75], ["Si", 0.04, 2.83, 0.88], ["Si", -1.57, -0.1, -2.77], ["Si", 1.6, -0.1, -2.77], ["Si", -1.99, 1.95, 1.67], ["Si", 2.04, 1.93, 1.67], ["Si", -2.0, -2.09, 1.64], ["Si", 2.01, -2.1, 1.68], ["Si", -1.92, -0.07, 2.9], ["Si", 1.95, -0.08, 2.93], ["Ge", 3.56, -0.07, -1.18], ["Ge", -3.62, -0.1, -1.24], ["Ge", 0.1, 3.69, -1.28], ["Ge", -0.01, -3.9, -1.29], ["Si", -3.83, 1.85, 0.19], ["Si", 3.83, 1.88, 0.17]], "0": [["Si", 1.93, 0.79, -2.05], ["Si", -0.86, -1.96, 2.0], ["Si", -2.65, 0.78, -1.36], ["Si", -0.86, 2.64, 1.41], ["Ge", 3.17, 0.77, 0.01], ["Si", 1.19, -1.22, 2.83], ["Ge", -0.83, -3.21, -0.01], ["Si", 1.16, -1.26, -2.85], ["Si", 3.06, -1.21, 1.39], ["Si", 1.13, -3.14, -1.41], ["Si", 1.1, 2.7, 2.73], ["Si", -2.75, -1.16, -2.71], ["Si", 1.1, 2.79, -2.82], ["Si", -2.86, -1.2, 2.82], ["Si", 1.16, 0.77, 4.07], ["Si", 3.05, 2.71, 1.4]], "-1, not settled": [["Si", 0.0, 2.89, 0.96], ["Si", -0.01, -2.89, 1.0], ["Si", 1.75, 0.01, -2.61], ["Si", -1.78, 0.0, -2.6], ["Si", 2.0, -1.96, 1.74], ["Si", -2.04, -1.97, 1.73], ["Si", 2.01, 2.01, 1.74], ["Si", -2.03, 2.0, 1.73], ["Si", 1.93, 0.02, 3.0], ["Si", -1.98, 0.02, 3.0], ["Ge", 3.69, 0.03, -1.11], ["Ge", -0.04, -3.77, -1.17], ["Ge", -3.78, 0.0, -1.18], ["Ge", -0.03, 3.79, -1.2], ["Si", 3.83, -1.92, 0.27], ["Si", 3.83, 1.97, 0.27]]}}}, "notes": {"on all the methods": ["Charges from +1 to −3 were calculated, in a supercell of 48 atoms whose images lie 10.3 Å apart. There, at one mean-value k-point, away from Γ, VASP relaxed 79 defect structures with PBEsol, and then, with r²SCAN, the best at each charge that the defect held. A relaxation stops, often at its first step in the second functional, once it is predicted to gain under 4 meV more in the first or 8 meV in the second (16 after its first step), and that gain is counted. One that runs out of steps may have up to 50 meV left. The size correction (after Kumagai and Oba) uses a static permittivity of 12.4. Of the structures in PBEsol, 48 began from random distortions, at charges of +1, 0, −1 and −2. Where PBEsol left other forms near the best there, the lowest few were relaxed in r²SCAN too. Last, nine in PBEsol began from the best structure of a nearby charge. That stage found no clearly lower state that is counted. Since the first supercell's size can decide between close structures, five more of them, at charges of 0, −1 and −2, were relaxed in r²SCAN in a larger one too. No clearly lower state came of that.", "Only the nearest neighbours are listed, so longer bonds may be left out.", "Every value leaves out spin–orbit coupling, which in r²SCAN narrows the host's gap by 0.04 eV (7%).", "The host was relaxed with its symmetry kept. On a coarser k-mesh that both codes took, VASP's gap with the supercell's PAW files differs from our DFT code's in HSE06 by +0.010 eV (+1.1%), and in DD-RSH-CAM by +0.031 eV (+3.5%).", "DD-RSH-CAM's share of exact exchange comes from the electronic permittivity in r²SCAN, and wasn't made self-consistent. Fitted to the screening in the random-phase approximation on r²SCAN's bands, its inverse range is 1.23 Å⁻¹.", "The search can still miss a lower structure. In 91 settled defects of a random sample, twelve further random starting structures at each charge that they held lowered the least energy at some Fermi level by over 0.1 eV in 11, in r²SCAN's first supercell. The median of those falls was 0.4 eV (17% of the gap), and the largest 1.9 eV. Counting unstable charges too, 27 of 424 states fell by over 0.1 eV. This record's values include no such further random structures.", "To scale any error here, 0.1 eV is 11% of this crystal's gap in HSE06. The tests and other runs of ours that the methods' notes cite mostly used earlier builds of the programs."], "on r²SCAN": ["Aligned by the mean electrostatic potential, HSE06's valence-band top lies 0.23 eV below r²SCAN's, and its conduction-band bottom 0.12 eV above r²SCAN's, whose gap is 0.57 eV with the supercell's settings. Unless it is said below, a deep level stays put while those edges move, so its depth changes by that edge's shift.", "With r²SCAN, VASP also relaxed the states that are stable or nearly so in a larger supercell, of 96 atoms whose images lie 13.5 Å apart, and corrected them likewise. That changed their energies by +0.34 eV at +1, +0.36 eV at 0, +0.27 eV at −1 and +0.25 eV at −2. In that cell they and the perfect crystal were last relaxed with four k-points in place of one, which by itself changed their energies by up to 0.29 eV. The results include those changes, while the structures and the relaxation that follows a capture are the first cell's. Any other charge takes the change of the nearest one that was repeated. Counting from the valence-band top, the first cell alone gave (+1/0) at 0.35 eV; (0/−1) at 0.74 eV. Not all of that is settled. A still larger cell might move the formation energy by up to as much again, either way.", "It isn't clear whether one of its orbitals shifts with a band edge from r²SCAN to HSE06, which leaves its donor level (between 0.55 and 0.92 eV below the conduction-band bottom) unsettled.", "At a charge of −1, with two unpaired electrons and 51% of the atoms' spin on four Si, it has 10 Si at 3.05 to 3.60 Å, where Ge had 4 Si at 2.39 Å, and lies 1.1 Å off the site, and 2 Si atoms have moved 1.2 Å away from the defect's site. At a charge of 0, with one unpaired electron and 67% of the atoms' spin on four Si, it has 6 Si at 2.92 to 3.33 Å and 2 Ge at 3.26 to 3.32 Å, where Ge had 4 Si at 2.39 Å, and lies 1.1 Å off the site, and 2 Si atoms have moved 1.0 Å away from the defect's site. At a charge of +1, it has 10 Si at 2.95 to 3.52 Å, where Ge had 4 Si at 2.39 Å, and lies 1.2 Å off the site, and 2 Si atoms have moved 1.0 to 1.2 Å away from the defect's site.", "These energies put the crystal 8 meV per atom above its competing phases of other formulas, which is within the functional's error, so it is taken as level with them, which narrows the chemical potentials' range or fixes them.", "The following capture's numbers are only for information, and aren't settled, since the energy of one of its two charges isn't. At a charge of +1 the defect can capture an electron from the conduction-band bottom, which frees 0.55 eV. Its luminescence isn't settled, since too much of its relaxation depends on how the final state lies in the supercell, so these numbers are only for information. The atoms then rearrange, by 14.3 amu^½ Å in mass-weighted distance, and give 0.21 eV to phonons, so the emission peaks at 0.34 eV. An atom moves by 1.5 Å or more, even to the nearest copy of the final structure. By the forces that set off that motion, the phonons' mean energy is 20 meV, and so the Huang–Rhys factor is 10. That makes the band 0.15 eV wide at half its height in the cold, and 0.25 eV at 300 K. The two states' parabolas cross 0.14 eV up, which is the classical barrier to capture without light. Any error in HSE06's gap passes into these energies. The two charges' structures weren't found in matching places and orientations, and copies that are alike in the crystal can differ in energy in this supercell at its one k-point. So the final state was relaxed again from its copy nearest the initial structure, and ended 0.12 eV higher. The relaxation above is to the state as first found, and is unsure by at least that difference, which is 59% of it.", "The spin isn't settled, since in the first supercell, with no unpaired electrons the charge of −1 lies only about 0.03 eV higher than with two.", "The energy at a charge of +1 turns on whether one of its orbitals shifts with a band edge from r²SCAN to HSE06, so neither that nor its levels are settled. Whether a charge more positive than 0 is stable isn't known, since that turns on an energy that this method can't give.", "These numbers aren't settled, and are only for information. With the Fermi level at the valence-band top, the formation energy came out at 4.81 eV at a charge of +1. Counted from the valence-band top, the runs put the level (+1/0) at 0.38 eV.", "The supercell's shape and volume were held, and the strain around this K reaches its images, so the formation energies may be too high or too low.", "The chemical potentials rest on energies at 0 K in r²SCAN, by our DFT code, of the elements, the host and any competing phases, each relaxed within its symmetry and searched for lower magnetic states in small cells. Those phases were picked from lists of known and predicted crystals by earlier calculations and learned potentials' estimates, so one may have been missed. Unmeasured cells that seem to be only the host with a little of the guest weren't counted."], "on HSE06": ["Our DFT code then relaxed the perfect cell and seven of the defect's structures in HSE06, on the same lattice. The perfect cell's atoms hardly moved. The valence-band top and the gap of 0.91 eV are HSE06's by our DFT code for the crystal's own cell, whose atoms were relaxed likewise, but on a k-mesh and with its symmetry kept. That narrowed the gap by 0.01 eV.", "At each structure's end our DFT code searched for a lower electronic state, with the net spin free. The atoms were held in that search, so it can miss a state that is lower only once they have moved. For the states that count it found none more than 0.03 eV lower.", "With r²SCAN, VASP also relaxed the states that are stable or nearly so in a larger supercell, of 96 atoms whose images lie 13.5 Å apart, and corrected them likewise. That changed their energies by +0.34 eV at +1, +0.36 eV at 0, +0.27 eV at −1 and +0.25 eV at −2. In that cell they and the perfect crystal were last relaxed with four k-points in place of one, which by itself changed their energies by up to 0.29 eV. HSE06 wasn't run in that cell, and its energies at those charges are given the same changes. Any other charge takes the change of the nearest one that was repeated.", "As the Fermi level rises through the gap, the defect's charge goes from +1 to 0, then −1. (+1/0) lies 0.39 eV above the valence-band top and 0.52 eV below the conduction-band bottom. (0/−1) lies 0.57 eV above the valence-band top and 0.34 eV below the conduction-band bottom.", "Counting from the valence-band top, the study from r²SCAN's energies, in HSE06's gap of 0.92 eV on r²SCAN's structure, has (+1/0) at 0.38 eV; (0/−1) at 0.64 eV. Not all of that study's levels are settled.", "At a charge of −1, with two unpaired electrons and 44% of the atoms' spin on four Si, it has 10 Si at 3.03 to 3.61 Å, where Ge had 4 Si at 2.39 Å, and lies 1.1 Å off the site, and 2 Si atoms have moved 1.1 to 1.2 Å away from the defect's site. At a charge of 0, with one unpaired electron and 57% of the atoms' spin on four Si, it has 7 Si at 2.94 to 3.58 Å and 2 Ge at 3.25 to 3.34 Å, where Ge had 4 Si at 2.39 Å, and lies 1.1 Å off the site, and 2 Si atoms have moved 1.0 Å away from the defect's site. At a charge of +1, it has 10 Si at 2.94 to 3.52 Å, where Ge had 4 Si at 2.39 Å, and lies 1.2 Å off the site, and 2 Si atoms have moved 1.0 to 1.2 Å away from the defect's site.", "The defect's own relaxation in HSE06 gained 0.01 eV at +1, 0.01 eV at 0, 0.01 eV at −1, 0.01 eV at −2 and 0.01 eV at −3.", "At a charge of +1 the defect can capture an electron from the conduction-band bottom, which frees 0.52 eV. Its luminescence isn't settled, since too much of its relaxation depends on how the final state lies in the supercell. The atoms then rearrange, by 14.1 amu^½ Å in mass-weighted distance. An atom moves by 1.5 Å or more, even to the nearest copy of the final structure. Any error in HSE06's gap passes into these energies. The two charges' structures weren't found in matching places and orientations, and copies that are alike in the crystal can differ in energy in this supercell at its one k-point. So the final state was relaxed again from its copy nearest the initial structure, and ended 0.06 eV higher.", "The charge 0 is stable by only 0.09 eV, which is within this method's error, so it may not be stable at all."], "on DD-RSH-CAM": ["Our DFT code then relaxed the perfect cell and seven of the defect's structures in DD-RSH-CAM, on the same lattice. The perfect cell's atoms hardly moved. The valence-band top and the gap of 0.86 eV are DD-RSH-CAM's by our DFT code for the crystal's own cell, whose atoms were relaxed likewise, but on a k-mesh and with its symmetry kept. That narrowed the gap by 0.03 eV. DD-RSH-CAM's share of exact exchange falls from 100% at short range to 8% at long range, which is the inverse of the crystal's electronic permittivity, and is half way between at 0.4 Å.", "At each structure's end our DFT code searched for a lower electronic state, with the net spin free. The atoms were held in that search, so it can miss a state that is lower only once they have moved. For the states that count it found none more than 0.03 eV lower.", "With r²SCAN, VASP also relaxed the states that are stable or nearly so in a larger supercell, of 96 atoms whose images lie 13.5 Å apart, and corrected them likewise. That changed their energies by +0.34 eV at +1, +0.36 eV at 0, +0.27 eV at −1 and +0.25 eV at −2. In that cell they and the perfect crystal were last relaxed with four k-points in place of one, which by itself changed their energies by up to 0.29 eV. DD-RSH-CAM wasn't run in that cell, and its energies at those charges are given the same changes. Any other charge takes the change of the nearest one that was repeated.", "As the Fermi level rises through the gap, the defect's charge goes from +1 to 0, then −1. (+1/0) lies 0.45 eV above the valence-band top and 0.42 eV below the conduction-band bottom. (0/−1) lies 0.51 eV above the valence-band top and 0.36 eV below the conduction-band bottom.", "Counting from the valence-band top, the study from r²SCAN's energies, in HSE06's gap of 0.9 eV, has (+1/0) at 0.38 eV; (0/−1) at 0.64 eV. That puts (+1/0) 0.55 eV and (0/−1) 0.28 eV below HSE06's conduction-band bottom. Not all of that study's levels are settled.", "At a charge of −1, with two unpaired electrons and 42% of the atoms' spin on four Si, it has 10 Si at 3.04 to 3.60 Å, where Ge had 4 Si at 2.39 Å, and lies 1.1 Å off the site, and 2 Si atoms have moved 1.2 Å away from the defect's site. At a charge of 0, with one unpaired electron and 55% of the atoms' spin on four Si, it has 7 Si at 2.93 to 3.57 Å and 2 Ge at 3.25 to 3.33 Å, where Ge had 4 Si at 2.39 Å, and lies 1.1 Å off the site, and 2 Si atoms have moved 1.0 Å away from the defect's site. At a charge of +1, it has 10 Si at 2.94 to 3.52 Å, where Ge had 4 Si at 2.39 Å, and lies 1.2 Å off the site, and 2 Si atoms have moved 1.0 to 1.2 Å away from the defect's site.", "The defect's own relaxation in DD-RSH-CAM gained 0.01 eV at +1, 0.01 eV at 0, 0.01 eV at −1, 0.01 eV at −2 and 0.02 eV at −3.", "At a charge of 0 the defect can capture a hole from the valence-band top, which frees 0.45 eV. The atoms then rearrange, by 14.2 amu^½ Å in mass-weighted distance, and give 0.30 eV to phonons. An atom moves by 1.5 Å or more, even to the nearest copy of the final structure. Any error in DD-RSH-CAM's gap passes into these energies. So this capture's relaxation probably includes a step from one well to another, which one pair of parabolas doesn't describe, and no phonon energy, Huang–Rhys factor, barrier or width is given. This hybrid's light, as it's calculated here, wasn't checked against measurement. In r²SCAN a larger supercell with four k-points makes the relaxation energy 35% lower. If the defect's level is nearly degenerate, those four can hide a real Jahn–Teller distortion, and that cell's value may itself be too low. Neither cell's value is known to be right. This capture's own is the first cell's, so it and the distance, Huang–Rhys factor, barrier and emission that go with it can't be trusted. The zero-phonon line doesn't depend on it.", "The charge 0 is stable by only 0.03 eV, which is within this method's error, so it may not be stable at all."]}, "run_times": ["HSE06 single point, with a search for lower states, in our DFT code, 2 runs (48 atoms): 65 to 283 s each on 8 vCPUs (AMD EPYC, Intel Xeon).", "HSE06 relaxation, with a search for lower states, in our DFT code, 9 runs (48 atoms): 29 to 1,107 s each on 8 vCPUs (AMD EPYC, Intel Xeon).", "HSE06 band edges of the host in our DFT code (4 atoms): 4 s on 16 vCPUs (AMD EPYC).", "HSE06 relaxation of the host's own cell in our DFT code (4 atoms): 11 s on 8 vCPUs (Intel Xeon).", "HSE06 band edges of the host in our DFT code (4 atoms): 14 s on 8 vCPUs (Intel Xeon).", "DD-RSH-CAM single point, with a search for lower states, in our DFT code, 2 runs (48 atoms): 35 to 68 s each on 8 vCPUs (AMD EPYC).", "DD-RSH-CAM relaxation, with a search for lower states, in our DFT code, 9 runs (48 atoms): 33 to 1,528 s each on 8 vCPUs (AMD EPYC, Intel Xeon).", "DD-RSH-CAM band edges of the host in our DFT code (4 atoms): 4 s on 16 vCPUs (AMD EPYC).", "DD-RSH-CAM relaxation of the host's own cell in our DFT code (4 atoms): 11 s on 8 vCPUs (AMD EPYC).", "DD-RSH-CAM band edges of the host in our DFT code (4 atoms): 12 s on 8 vCPUs (Intel Xeon).", "HSE06 single point of a reference in our DFT code, 2 runs (1 to 2 atoms): 9 to 16 s each on 8 vCPUs (AMD EPYC).", "r²SCAN single point, with a search for lower states, in our DFT code, 4 runs (48 atoms): 25 to 193 s each on 8 vCPUs (AMD EPYC, Intel Xeon).", "r²SCAN single point of a reference in our DFT code, 2 runs (1 to 2 atoms): 4 to 6 s each on 8 vCPUs (AMD EPYC)."]}